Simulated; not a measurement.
{"material": "amorphous Bi₇₀Nb₁₄Ta₉Ti₇ oxide", "nominal_atomic_percent": {"Bi": 25.32, "Nb": 5.06, "O": 63.83, "Ta": 3.25, "Ti": 2.53}, "how_its_cells_were_made": "The learned potential PET-MAD-S 1.6 cooled 6 melts of about 101 atoms (starting temperature 3700 to 4000 K) at 82 to 88 K/ps, with its pressure corrected to DFT's, to 45% of their starting temperature, and then to 300 K in a few ps. VASP, in r²SCAN+rVV10 without spin, then relaxed each glass's atoms and volume at 0 K. Springs kept the hot anions from pairing. So fast a quench leaves more disorder than a real glass has, and the composition may really crystallise or unmix.", "cells": 6, "density": {"method": "The volume that VASP's r²SCAN+rVV10 gave after the learned potential's quench.", "known_error": "It was 4% from the measured density (root mean square) in 45 oxide glasses and dense films.", "g_per_cm3": 7.76}, "thermal_conductivity": {"method": "Calculated by the harmonic theory of Allen and Feldman, in r²SCAN+rVV10 without spin, by our plane-wave PAW DFT code. That relaxed each cell's atoms again at its volume, to 0.003 eV/Å, and found its force constants by perturbation theory, at 500 eV and Γ. They were interpolated to 4×4×4 wavevectors, with the long-ranged forces of the Born charges. A mode's diffusivity sums its couplings to the others by the heat flux, and we gave that sum's delta function a Gaussian's standard deviation of 0.82 to 0.87 meV, which is four spacings of the lower half of the modes. The modes have Bose–Einstein statistics, and the structure is frozen at every temperature. Anharmonicity, the long free paths of sound waves, any electrons' heat and a film's interfaces are left out.", "known_error": "It usually reads low, and it failed its check on films. For about 55 bulk oxide glasses at room temperature, it gave a median 0.8 of the measured value, and 0.65 to 1.1 for eight in ten. About a quarter of those were measured as diffusivities, which we multiplied by our own heat capacities. For 19 oxide and nitride films the median was 0.8 too, but that range was 0.5 to 1.6, and it predicted the changes between one laboratory's films no better than assuming none. In–Zn and In–Ga–Zn oxides read 0.45 to 0.75, and no oxide of Hf or Zr could be checked. Other temperatures are nearly unchecked, and the cold values can be much lower still, as Si₃N₄'s was at 100 K.", "numerical_tests": "In tests on three to fourteen oxide cells each, other k-points, a higher cutoff or HSE06 moved the value at 300 K by under 2%. Twice the atoms moved Al₂O₃'s by 2%, and SiO₂'s by −1 ± 8%. VASP's force constants, with our own sum, agreed within 3% in two cells.", "cautions": ["Some of these results are doubtful; see the notes after them."], "at_300_k_w_per_m_k": 0.56, "its_standard_error_over_the_cells": 0.01, "by_cell_at_300_k_w_per_m_k": {"1": 0.515, "2": 0.554, "3": 0.563, "4": 0.579, "5": 0.573, "6": 0.579}, "thermal_diffusivity_at_300_k_mm2_per_s": 0.269, "by_temperature_w_per_m_k": {"100 K": 0.301, "150 K": 0.399, "200 K": 0.472, "250 K": 0.524, "300 K": 0.56, "400 K": 0.606, "500 K": 0.632, "600 K": 0.647}, "notes_on_the_results": {"cautions": ["In cells 3, 4, 5 and 6, some interpolated modes away from Γ are imaginary, and are left out.", "In cell 6, halving or doubling the Gaussian changes the value at 100 K by 17%."]}}, "minimum_thermal_conductivity": {"method": "Cahill and Pohl's formula, for comparison, with the speeds of sound from Voigt's averages of VASP's r²SCAN+rVV10 elastic constants. For those a learned potential proposed how the ions follow a strain.", "known_error": "For about 75 oxides and nitrides, the value at 300 K was a median 1.0 times the measured one, and 0.7 to 1.6 for eight in ten. Such cells' Young's moduli average about a fifth under the measured ones, so the speeds are probably a tenth low.", "longitudinal_and_transverse_speeds_km_per_s": [3.08, 1.63], "at_300_k_w_per_m_k": 0.53, "at_high_temperature_w_per_m_k": 0.55}, "thermodynamics": {"method": "Our harmonic sums over the same r²SCAN+rVV10 modes of our DFT code, at constant volume.", "known_error": "They weren't checked against measurements. They leave out anharmonicity, expansion, the glass transition and the configurational entropy.", "heat_capacity_j_per_g_k": {"100 K": 0.14, "150 K": 0.189, "200 K": 0.225, "250 K": 0.251, "300 K": 0.269, "400 K": 0.292, "500 K": 0.305, "600 K": 0.313}, "vibrational_entropy_at_300_k_j_per_k_and_mole_of_atoms": 26.2, "zero_point_energy_mev_per_atom": 56.5}, "vibrations": {"method": "Our sums over the same harmonic r²SCAN+rVV10 modes and Allen–Feldman diffusivities of our DFT code, with the cells pooled. A participation ratio is 1 where all atoms share a mode's energy equally.", "known_error": "They weren't checked against measurements. In four cells of various glasses, VASP's wavenumbers agreed within about 5 cm⁻¹ (root mean square). So small a cell describes the lowest band poorly, and overstates a localised mode's participation ratio.", "columns": ["per cent of the modes", "their mean diffusivity in mm²/s", "per cent of the conductivity at 300 K", "their mean participation ratio at Γ", "per cent of the infrared intensity at Γ, by the Born charges of every cell"], "by_wavenumber_per_cm": {"0 to 50": [6.6, 0.449, 13.5, 0.22, 0.6], "50 to 100": [13.8, 0.264, 16.6, 0.24, 2.2], "100 to 150": [11.0, 0.219, 10.7, 0.34, 5.1], "150 to 200": [8.8, 0.22, 8.4, 0.37, 5.1], "200 to 250": [8.0, 0.245, 8.2, 0.35, 8.1], "250 to 300": [7.6, 0.276, 8.4, 0.33, 9.9], "300 to 350": [7.0, 0.284, 7.5, 0.29, 9.7], "350 to 400": [6.3, 0.282, 6.3, 0.27, 8.0], "400 to 450": [5.9, 0.235, 4.5, 0.23, 8.2], "450 to 500": [5.1, 0.241, 3.7, 0.19, 8.1], "500 to 550": [4.1, 0.275, 3.1, 0.19, 7.6], "550 to 600": [4.0, 0.283, 2.9, 0.21, 9.1], "600 to 650": [3.5, 0.301, 2.4, 0.19, 6.0], "650 to 700": [2.7, 0.345, 1.9, 0.2, 6.2], "700 to 750": [1.9, 0.326, 1.1, 0.15, 3.1], "750 to 800": [1.7, 0.117, 0.3, 0.09, 1.4], "800 to 850": [1.6, 0.067, 0.2, 0.06, 1.4], "850 to 900": [0.4, 0.031, 0.0, 0.03, 0.3]}}, "dielectric_response": {"method": "Perturbation theory in r²SCAN+rVV10 by our DFT code, on a shifted 2×2×2 mesh, with the ions' part from the harmonic modes at Γ. One soft mode can dominate that part in a cell, so these are medians over every cell.", "known_error": "These weren't themselves checked against measurements. In 356 oxide cells both constants were a median 2% above those of a method in VASP, whose static constant erred by about 25% against measured oxides. That one was 1.6 to 1.8 times too high for five of nine films with much La or Zr, and only 0.4 to 0.6 of the four highest measured constants, those of Nb₂O₅, SrTa₂O₆, LaLuO₃ and a bismuth borate.", "electronic_dielectric_constant": 5.11, "static_dielectric_constant": 31.7, "mean_born_charges_e": {"Bi": 4.24, "Nb": 5.85, "O": -2.63, "Ta": 6.13, "Ti": 4.49}}, "run_times": ["r²SCAN+rVV10 relaxation, perturbation theory with a field and Allen–Feldman sums in our DFT code, 6 runs (100 to 102 atoms): 693 to 906 s each on 16 vCPUs (AMD EPYC)."]}